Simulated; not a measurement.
{"series": "Responses to fields and strains: AlN with 12 Zn on cation sites and 12 X on cation sites, in a cell of 48 formula units, stress-free", "what_changes": "the element X", "about": "These values are gathered from the members' own records, and the series may have further members that aren't given here. A pair of members is compared in the methods that have both. The methods disagree on it if two put it in opposite orders, each by more than any stated margin, and it's otherwise too close to tell if one is within that margin. Signs are counted likewise. A percentage is null where the mean size is within the margin. Agreement between methods doesn't show that they're right.", "quantities": [{"quantity": "the wurtzite phase's static permittivity along c", "methods_and_checks": ["DFT, for one domain at 0 K, from structures that the learned potential PET-MAD proposed. Each functional has its own relaxations. Against measurements, the static permittivity of stress-free cells in r²SCAN+rVV10 had errors of −35 to +15% (9 values) in AlN and its alloys."], "members": [{"member": "Ti", "r²SCAN+rVV10": 13.2, "r²SCAN": 13.25, "PBEsol": 14.27, "LDA": 13.96, "HSE06": 12.97}, {"member": "Zr", "r²SCAN+rVV10": 18.14, "r²SCAN": 18.51, "PBEsol": 19.66, "LDA": 18.84, "HSE06": 18.16}, {"member": "Hf", "r²SCAN+rVV10": 16.75, "r²SCAN": 16.84, "PBEsol": 18.36, "LDA": 17.74, "HSE06": 16.7}, {"member": "Si", "r²SCAN+rVV10": 9.86, "r²SCAN": 9.92, "PBEsol": 10.54, "LDA": 10.21, "HSE06": 9.79}, {"member": "Ge", "r²SCAN+rVV10": 10.2, "r²SCAN": 10.26, "PBEsol": 10.96, "LDA": 10.57, "HSE06": 10.01}, {"member": "Sn", "note": "Its own record lists a doubt. In PBEsol the wurtzite phase's gap is under 0.6 eV, where a functional's error in the gap can weigh heavily on the responses.", "r²SCAN+rVV10": 11.72, "r²SCAN": 11.76, "PBEsol": 12.85, "LDA": 12.31, "HSE06": 11.24}], "agreement": {"margin": 0.05, "all methods": {"on_each_member's_sign": {"agree": 6, "disagree": 0}, "on_each_pair's_order": {"agree": 15, "disagree": 0}}, "r²SCAN against r²SCAN+rVV10": {"on_each_member's_sign": {"agree": 6, "disagree": 0}, "on_each_pair's_order": {"agree": 15, "disagree": 0}, "mean_difference": 0.112, "mean_absolute_difference_as_percent_of_the_mean_size": 0.8, "mean_absolute_difference_in_changes_between_members_as_percent_of_their_mean_size": 2.8}, "PBEsol against r²SCAN+rVV10": {"on_each_member's_sign": {"agree": 6, "disagree": 0}, "on_each_pair's_order": {"agree": 15, "disagree": 0}, "mean_difference": 1.13, "mean_absolute_difference_as_percent_of_the_mean_size": 8.5, "mean_absolute_difference_in_changes_between_members_as_percent_of_their_mean_size": 11.2}, "LDA against r²SCAN+rVV10": {"on_each_member's_sign": {"agree": 6, "disagree": 0}, "on_each_pair's_order": {"agree": 15, "disagree": 0}, "mean_difference": 0.627, "mean_absolute_difference_as_percent_of_the_mean_size": 4.7, "mean_absolute_difference_in_changes_between_members_as_percent_of_their_mean_size": 7.2}, "HSE06 against r²SCAN+rVV10": {"on_each_member's_sign": {"agree": 6, "disagree": 0}, "on_each_pair's_order": {"agree": 15, "disagree": 0}, "mean_difference": -0.167, "mean_absolute_difference_as_percent_of_the_mean_size": 1.3, "mean_absolute_difference_in_changes_between_members_as_percent_of_their_mean_size": 5.1}}}, {"quantity": "the wurtzite phase's e33, in C/m²", "methods_and_checks": ["DFT, for one domain at 0 K, from structures that the learned potential PET-MAD proposed. Each functional has its own relaxations. Against measurements, the constants e of stress-free cells in r²SCAN+rVV10 had errors of −13 to +24% (14 values) in AlN and its alloys."], "members": [{"member": "Ti", "r²SCAN+rVV10": 1.59, "r²SCAN": 1.5, "PBEsol": 1.67, "LDA": 1.79, "HSE06": 1.52}, {"member": "Zr", "r²SCAN+rVV10": 2.74, "r²SCAN": 2.66, "PBEsol": 2.88, "LDA": 2.92, "HSE06": 2.75}, {"member": "Hf", "r²SCAN+rVV10": 2.94, "r²SCAN": 2.8, "PBEsol": 3.1, "LDA": 3.16, "HSE06": 2.81}, {"member": "Si", "r²SCAN+rVV10": 1.09, "r²SCAN": 1.04, "PBEsol": 1.15, "LDA": 1.2, "HSE06": 1.1}, {"member": "Ge", "r²SCAN+rVV10": 0.96, "r²SCAN": 0.9, "PBEsol": 0.98, "LDA": 1.04, "HSE06": 0.97}, {"member": "Sn", "note": "Its own record lists a doubt. In PBEsol the wurtzite phase's gap is under 0.6 eV, where a functional's error in the gap can weigh heavily on the responses.", "r²SCAN+rVV10": 1.36, "r²SCAN": 1.29, "PBEsol": 1.34, "LDA": 1.41, "HSE06": 1.32}], "agreement": {"margin": 0.015, "all methods": {"on_each_member's_sign": {"agree": 6, "disagree": 0}, "on_each_pair's_order": {"agree": 15, "disagree": 0}}, "r²SCAN against r²SCAN+rVV10": {"on_each_member's_sign": {"agree": 6, "disagree": 0}, "on_each_pair's_order": {"agree": 15, "disagree": 0}, "mean_difference": -0.0817, "mean_absolute_difference_as_percent_of_the_mean_size": 4.6, "mean_absolute_difference_in_changes_between_members_as_percent_of_their_mean_size": 3.6}, "PBEsol against r²SCAN+rVV10": {"on_each_member's_sign": {"agree": 6, "disagree": 0}, "on_each_pair's_order": {"agree": 15, "disagree": 0}, "mean_difference": 0.0733, "mean_absolute_difference_as_percent_of_the_mean_size": 4.5, "mean_absolute_difference_in_changes_between_members_as_percent_of_their_mean_size": 8.5}, "LDA against r²SCAN+rVV10": {"on_each_member's_sign": {"agree": 6, "disagree": 0}, "on_each_pair's_order": {"agree": 15, "disagree": 0}, "mean_difference": 0.14, "mean_absolute_difference_as_percent_of_the_mean_size": 7.9, "mean_absolute_difference_in_changes_between_members_as_percent_of_their_mean_size": 8.5}, "HSE06 against r²SCAN+rVV10": {"on_each_member's_sign": {"agree": 6, "disagree": 0}, "on_each_pair's_order": {"agree": 15, "disagree": 0}, "mean_difference": -0.035, "mean_absolute_difference_as_percent_of_the_mean_size": 2.5, "mean_absolute_difference_in_changes_between_members_as_percent_of_their_mean_size": 6.6}}}, {"quantity": "the wurtzite phase's d33 with its plane clamped, in pm/V", "methods_and_checks": ["DFT, for one domain at 0 K, from structures that the learned potential PET-MAD proposed. Each functional has its own relaxations. Against measurements, the constants d of stress-free cells in r²SCAN+rVV10 had errors of −22 to +28% (9 values) in AlN and its alloys."], "members": [{"member": "Ti", "r²SCAN+rVV10": 5.93, "r²SCAN": 5.56, "PBEsol": 6.71, "LDA": 6.92, "HSE06": 5.69}, {"member": "Zr", "r²SCAN+rVV10": 13.12, "r²SCAN": 12.92, "PBEsol": 15.07, "LDA": 14.05, "HSE06": 13.92}, {"member": "Hf", "r²SCAN+rVV10": 14.74, "r²SCAN": 13.98, "PBEsol": 17.1, "LDA": 16.11, "HSE06": 14.5}, {"member": "Si", "r²SCAN+rVV10": 2.74, "r²SCAN": 2.63, "PBEsol": 3.07, "LDA": 3.04, "HSE06": 2.82}, {"member": "Ge", "r²SCAN+rVV10": 2.52, "r²SCAN": 2.39, "PBEsol": 2.74, "LDA": 2.74, "HSE06": 2.58}, {"member": "Sn", "note": "Its own record lists a doubt. In PBEsol the wurtzite phase's gap is under 0.6 eV, where a functional's error in the gap can weigh heavily on the responses.", "r²SCAN+rVV10": 4.27, "r²SCAN": 4.08, "PBEsol": 4.44, "LDA": 4.4, "HSE06": 4.18}], "agreement": {"margin": 0.05, "all methods": {"on_each_member's_sign": {"agree": 6, "disagree": 0}, "on_each_pair's_order": {"agree": 15, "disagree": 0}}, "r²SCAN against r²SCAN+rVV10": {"on_each_member's_sign": {"agree": 6, "disagree": 0}, "on_each_pair's_order": {"agree": 15, "disagree": 0}, "mean_difference": -0.293, "mean_absolute_difference_as_percent_of_the_mean_size": 4.1, "mean_absolute_difference_in_changes_between_members_as_percent_of_their_mean_size": 4.2}, "PBEsol against r²SCAN+rVV10": {"on_each_member's_sign": {"agree": 6, "disagree": 0}, "on_each_pair's_order": {"agree": 15, "disagree": 0}, "mean_difference": 0.968, "mean_absolute_difference_as_percent_of_the_mean_size": 13.4, "mean_absolute_difference_in_changes_between_members_as_percent_of_their_mean_size": 17.7}, "LDA against r²SCAN+rVV10": {"on_each_member's_sign": {"agree": 6, "disagree": 0}, "on_each_pair's_order": {"agree": 15, "disagree": 0}, "mean_difference": 0.657, "mean_absolute_difference_as_percent_of_the_mean_size": 9.1, "mean_absolute_difference_in_changes_between_members_as_percent_of_their_mean_size": 9.7}, "HSE06 against r²SCAN+rVV10": {"on_each_member's_sign": {"agree": 6, "disagree": 0}, "on_each_pair's_order": {"agree": 15, "disagree": 0}, "mean_difference": 0.0617, "mean_absolute_difference_as_percent_of_the_mean_size": 3.5, "mean_absolute_difference_in_changes_between_members_as_percent_of_their_mean_size": 6.7}}}, {"quantity": "the wurtzite phase's thickness coupling kt², in %", "methods_and_checks": ["DFT, for one domain at 0 K, from structures that the learned potential PET-MAD proposed. Each functional has its own relaxations. Against measurements, the coupling of stress-free cells in r²SCAN+rVV10 had errors of −4 to +94% (7 values) in AlN and its alloys."], "members": [{"member": "Ti", "r²SCAN+rVV10": 7.5, "r²SCAN": 6.6, "PBEsol": 8.1, "LDA": 9.1, "HSE06": 7.0}, {"member": "Zr", "r²SCAN+rVV10": 18.3, "r²SCAN": 17.4, "PBEsol": 19.9, "LDA": 19.7, "HSE06": 19.2}, {"member": "Hf", "r²SCAN+rVV10": 22.6, "r²SCAN": 20.8, "PBEsol": 24.6, "LDA": 24.5, "HSE06": 21.6}, {"member": "Si", "r²SCAN+rVV10": 3.3, "r²SCAN": 3.0, "PBEsol": 3.6, "LDA": 3.9, "HSE06": 3.5}, {"member": "Ge", "r²SCAN+rVV10": 2.6, "r²SCAN": 2.3, "PBEsol": 2.7, "LDA": 3.0, "HSE06": 2.7}, {"member": "Sn", "note": "Its own record lists a doubt. In PBEsol the wurtzite phase's gap is under 0.6 eV, where a functional's error in the gap can weigh heavily on the responses.", "r²SCAN+rVV10": 5.3, "r²SCAN": 4.8, "PBEsol": 5.0, "LDA": 5.4, "HSE06": 5.3}], "agreement": {"margin": 0.15, "all methods": {"on_each_member's_sign": {"agree": 6, "disagree": 0}, "on_each_pair's_order": {"agree": 15, "disagree": 0}}, "r²SCAN against r²SCAN+rVV10": {"on_each_member's_sign": {"agree": 6, "disagree": 0}, "on_each_pair's_order": {"agree": 15, "disagree": 0}, "mean_difference": -0.783, "mean_absolute_difference_as_percent_of_the_mean_size": 7.9, "mean_absolute_difference_in_changes_between_members_as_percent_of_their_mean_size": 6.6}, "PBEsol against r²SCAN+rVV10": {"on_each_member's_sign": {"agree": 6, "disagree": 0}, "on_each_pair's_order": {"agree": 15, "disagree": 0}, "mean_difference": 0.717, "mean_absolute_difference_as_percent_of_the_mean_size": 8.2, "mean_absolute_difference_in_changes_between_members_as_percent_of_their_mean_size": 11.1}, "LDA against r²SCAN+rVV10": {"on_each_member's_sign": {"agree": 6, "disagree": 0}, "on_each_pair's_order": {"agree": 15, "disagree": 0}, "mean_difference": 1.0, "mean_absolute_difference_as_percent_of_the_mean_size": 10.1, "mean_absolute_difference_in_changes_between_members_as_percent_of_their_mean_size": 9.1}, "HSE06 against r²SCAN+rVV10": {"on_each_member's_sign": {"agree": 6, "disagree": 0}, "on_each_pair's_order": {"agree": 15, "disagree": 0}, "mean_difference": -0.05, "mean_absolute_difference_as_percent_of_the_mean_size": 4.5, "mean_absolute_difference_in_changes_between_members_as_percent_of_their_mean_size": 7.9}}}, {"quantity": "the wurtzite phase's C33, in GPa", "methods_and_checks": ["DFT, for one domain at 0 K, from structures that the learned potential PET-MAD proposed. Each functional has its own relaxations. Against measurements, the stiffness of stress-free cells in r²SCAN+rVV10 had errors of −16 to +14% (19 values) in AlN and its alloys."], "members": [{"member": "Ti", "r²SCAN+rVV10": 268.0, "r²SCAN": 269.0, "PBEsol": 248.0, "LDA": 258.0, "HSE06": 267.0}, {"member": "Zr", "r²SCAN+rVV10": 209.0, "r²SCAN": 206.0, "PBEsol": 191.0, "LDA": 208.0, "HSE06": 198.0}, {"member": "Hf", "r²SCAN+rVV10": 199.0, "r²SCAN": 200.0, "PBEsol": 181.0, "LDA": 196.0, "HSE06": 194.0}, {"member": "Si", "r²SCAN+rVV10": 398.0, "r²SCAN": 395.0, "PBEsol": 373.0, "LDA": 395.0, "HSE06": 392.0}, {"member": "Ge", "r²SCAN+rVV10": 380.0, "r²SCAN": 377.0, "PBEsol": 357.0, "LDA": 379.0, "HSE06": 375.0}, {"member": "Sn", "note": "Its own record lists a doubt. In PBEsol the wurtzite phase's gap is under 0.6 eV, where a functional's error in the gap can weigh heavily on the responses.", "r²SCAN+rVV10": 319.0, "r²SCAN": 316.0, "PBEsol": 302.0, "LDA": 321.0, "HSE06": 317.0}], "agreement": {"margin": 1.5, "all methods": {"on_each_member's_sign": {"agree": 6, "disagree": 0}, "on_each_pair's_order": {"agree": 15, "disagree": 0}}, "r²SCAN against r²SCAN+rVV10": {"on_each_member's_sign": {"agree": 6, "disagree": 0}, "on_each_pair's_order": {"agree": 15, "disagree": 0}, "mean_difference": -1.67, "mean_absolute_difference_as_percent_of_the_mean_size": 0.8, "mean_absolute_difference_in_changes_between_members_as_percent_of_their_mean_size": 2.1}, "PBEsol against r²SCAN+rVV10": {"on_each_member's_sign": {"agree": 6, "disagree": 0}, "on_each_pair's_order": {"agree": 15, "disagree": 0}, "mean_difference": -20.2, "mean_absolute_difference_as_percent_of_the_mean_size": 6.8, "mean_absolute_difference_in_changes_between_members_as_percent_of_their_mean_size": 3.7}, "LDA against r²SCAN+rVV10": {"on_each_member's_sign": {"agree": 6, "disagree": 0}, "on_each_pair's_order": {"agree": 15, "disagree": 0}, "mean_difference": -2.67, "mean_absolute_difference_as_percent_of_the_mean_size": 1.1, "mean_absolute_difference_in_changes_between_members_as_percent_of_their_mean_size": 4.4}, "HSE06 against r²SCAN+rVV10": {"on_each_member's_sign": {"agree": 6, "disagree": 0}, "on_each_pair's_order": {"agree": 15, "disagree": 0}, "mean_difference": -5.0, "mean_absolute_difference_as_percent_of_the_mean_size": 1.7, "mean_absolute_difference_in_changes_between_members_as_percent_of_their_mean_size": 4.0}}}]}